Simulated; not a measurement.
{"formula": "MgAgAl4", "space_group": "C2/m", "property": "relaxed structure and formation energy", "method": {"name": "r²SCAN", "program": "dft", "known_error": "On alloys and other crystals with few anions or none in our tests, it missed measured formation enthalpies by 0.05 eV per atom and volumes by 1.5% on average. Its competing phases and elements may have used any of our builds. Put on one zero, their energies agreed within 0.13 meV per atom in nine of ten, but about one magnetic run in fifty ended in another state."}, "notes": ["A learned potential took the relaxation's first steps, and DFT finished it. No distortion of lower symmetry was looked for, except any that an order of spins or orbitals brings, so the crystal may be unstable against one.", "The hull is built from a list of measured and predicted phases of these elements, in the same method. Most of those were relaxed by a learned potential and then loosely by DFT, which in a few left the potential's cell as it was.", "In our tests the cohesive energies of 22 transition metals missed by 0.4 eV per atom on average, and a compound carries its elements' errors in proportion.", "The states at the Fermi level are averaged over about 0.1 eV.", "A label such as Al1 counts that element's sites, in the structure's order.", "The formation energy is relative to hcp Mg, fcc Ag and fcc Al.", "Our list of phases has no other structure of this formula, so none was compared."], "structure": {"cell": {"a": 5.003, "b": 8.7, "c": 5.004, "beta": 109.65}, "sites": [["Mg", "2a", 0, 0, 0], ["Ag", "2d", 0, 0.5, 0.5], ["Al", "4g", 0, 0.332, 0], ["Al", "4h", 0, 0.1738, 0.5]], "relaxed_in": "r²SCAN", "before_relaxation": {"source": "a calculated one from the Alexandria database", "space_group": "C2/m", "cell": {"a": 5.015, "b": 8.762, "c": 5.095, "beta": 109.65}, "sites": [["Mg", "2a", 0, 0, 0], ["Ag", "2d", 0, 0.5, 0.5], ["Al", "4g", 0, 0.331, 0], ["Al", "4h", 0, 0.1744, 0.5]]}}, "values": {"formation_energy_eV_per_atom": 0.032, "energy_above_hull_meV_per_atom": 108, "cohesive_energy_eV_per_atom": 3.13, "band_gap_eV": 0.0, "states_at_fermi_level_per_eV_per_atom": 0.32, "unenhanced_sommerfeld_coefficient_mJ_per_K2_per_mol_of_atoms": 0.77, "density_g_per_cm3": 3.89, "volume_Å3_per_atom": 17.09, "magnetic_order": "none", "dimensions_of_bonding": 3, "is_polar": false, "nearest_neighbours_Å": {"Al–Al": 2.83, "Ag–Al": 2.84, "Mg–Ag": 2.88}, "neighbours": {"Mg": "2 Ag at 2.88 Å and 10 Al (2 at 2.89, 4 at 2.90 and 4 at 2.92 Å) [cuboctahedron]", "Ag": "10 Al (2 at 2.84, 4 at 2.90 and 4 at 2.92 Å) and 2 Mg at 2.88 Å [cuboctahedron]", "Al1": "7 Al (2 at 2.86, 4 at 2.88 and 1 at 2.92 Å), 3 Mg (1 at 2.89 and 2 at 2.90 Å) and 2 Ag at 2.90 Å [cuboctahedron]", "Al2": "7 Al at 2.83 to 3.02 Å, 3 Ag (1 at 2.84 and 2 at 2.92 Å) and 2 Mg at 2.92 Å [cuboctahedron]"}, "lowest_mixture_of_other_formulas": [{"formula": "MgAgAl", "space_group": "Cmcm", "share_of_atoms": 0.5, "formation_energy_eV_per_atom": -0.153, "structure_is_from": "our own calculations"}, {"formula": "Al", "share_of_atoms": 0.5}], "energy_above_that_mixture_meV_per_atom": 108}, "notes_on_the_results": {"notes": ["No moments survive from a start with parallel spins."]}, "run_times": {"relaxation_and_ground_state": ["The learned potential PET-MAD, first guess at the structure, which DFT may not use (6 atoms): 8 s on 4 vCPUs (Intel Xeon).", "r²SCAN single point, 4 runs (6 atoms): from 6 s (288 k-points, light settings) to 14 s (840 k-points) on 4 vCPUs, summing to 39 s.", "r²SCAN relaxation, 2 runs (6 atoms): 8 s (840 k-points, 5 steps) and 10 s (448 k-points, 6 steps) on 16 vCPUs (AMD EPYC).", "r²SCAN single point with band energies (6 atoms, 8×8×8 k-mesh, bands at 631 k-points): 7 s on 16 vCPUs (AMD EPYC).", "Together these used 9.8 vCPU-minutes."]}}